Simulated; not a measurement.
{"formula": "Fe5Si", "space_group": "Cmmm", "property": "optical response and colour of a metal", "method": {"name": "r²SCAN", "program": "dft", "known_error": "In our tests on 21 metals, its reflectance near 633 nm missed the measured one by 4 percentage points in the median, but by 19 to 28 in copper, TiN and AuAl₂, and in an earlier test by 38 in VN."}, "notes": ["The spectrum is that of independent particles, without local fields or spin–orbit coupling. The free electrons' damping isn't calculated, but taken as 0.1 eV. The transitions between bands are smeared by 0.1 eV, and their lifetimes, which would smooth peaks and dips, are left out.", "A reflectance is a flat surface's at normal incidence, and the colour is that of its mirror reflection in daylight. They and ε are means over polarisations. The film is free-standing and has that mean ε, and the sunlight is AM1.5G. The sphere is far smaller than the wavelength, and a value for a range is a mean over photon energy.", "These are the figures of the magnetic order that is given, and can change much with that order. The plasma energy and colour can be far off if the moments are false.", "The lowest plasmon is taken as the first energy at which ε₁ rises through zero with an ε₂ under 2, or under 5 if that zero is sharp. The strongest peak of energy loss can lie far higher. Over 8 eV ε₁ often grazes zero, so the plasmon can be many eV wide, and another zero could have counted. Its energy hasn't been tested against measurement.", "The remaining notes are on the crystal's structure and ground state.", "r²SCAN puts the magnetic metals Cr, Fe and Co too low in energy beside many of their compounds, so one that has been made can seem unstable, most of all where that element is among its competing phases.", "r²SCAN can give a metal moments that are too large, or that the real one lacks, and can choose the wrong order."], "caution": "The crystal's structure or ground state is in some doubt; see the notes after the results.", "structure": {"cell": {"a": 3.024, "b": 11.696, "c": 3.921}, "sites": [["Fe", "2a", 0, 0, 0], ["Fe", "4i", 0, 0.3359, 0], ["Fe", "4j", 0, 0.1657, 0.5], ["Si", "2c", 0.5, 0, 0.5]], "relaxed_in": "r²SCAN", "starting_structure": "a calculated one from the Alexandria database"}, "values": {"unscreened_plasma_energy_of_free_electrons_eV": 4.93, "least_unscreened_plasma_energy_over_polarisations_eV": 4.44, "polarisation_of_plasmon_and_onset": "along c", "lowest_plasmon_eV": 18.43, "interband_onset_eV": null, "reflectance_percent": {"450 nm": 49, "550 nm": 56, "633 nm": 59, "650 nm": 60}, "permittivity_at_633_nm": {"ε1": -4.9, "ε2": 21}, "interband_ε2": {"0.5 eV": 71, "0.75 eV": 45, "1 eV": 36, "1.25 eV": 30, "1.5 eV": 27, "2 eV": 20, "3 eV": 14, "5 eV": 6.9}, "plasmonic_quality_−ε1/ε2_at_633_nm": 0.24, "colour_CIELAB": {"L*": 80, "a*": 1, "b*": 7, "C*": 7}, "sunlight_absorbed_by_an_opaque_piece_percent": 38, "daylight_through_a_10_nm_film_percent": 25, "width_of_hyperbolic_range_eV": 0.0, "absorption_of_a_small_sphere_in_water_um2_per_um3": {"400 to 700 nm": 16, "700 to 1350 nm": 4.9}, "mean_interband_ε2_from_800_to_2500_nm": 39}, "ground_state": {"method": "r²SCAN", "program": "dft", "energy_above_hull_meV_per_atom": 35, "magnetic_order": "ferromagnetic"}, "notes_on_the_results": {"notes": ["The free electrons' plasma energy is 4.93 eV (5.0 along a, 4.4 along b and 5.3 along c). The plasmon is given for light polarised along c, where the crystal conducts best. That polarisation's ε₁ first rises through zero at 6.74 eV, but with an ε₂ of 5.1 that is too damped to count as a plasmon. The lowest zero that is sharp, or has little loss, is the plasmon at 18.43 eV.", "For light polarised along c, the ε₂ of the transitions between bands is already over 1 at 0.3 eV, the lowest energy that is looked at, so no onset is given. A clear window, in which it stays under 1 just above the plasmon, is looked for only where the plasmon lies under 5 eV.", "At 633 nm, depending on the polarisation, it reflects 55% along a, 62% along b and 60% along c, a contrast of 8 points by the unrounded values.", "The absorption of a small sphere of it in water has no strong, clear peak between 0.5 and 5 eV, but rises to 70 μm² per μm³ by 5 eV. The sphere's plasmon needs ε₁ near −3.5 and a small ε₂.", "From 5.96 eV to 6.79 eV, ε₁ is negative for one polarisation and positive for another, and that is the widest of several such stretches. But to count as hyperbolic it has to be larger in size than ε₂ in both, and no such range is 0.05 eV wide. Within that stretch it comes nearest at 6.50 eV, where ε is 0.83 + 6.0i along a, −0.37 + 5.3i along b and −0.76 + 5.5i along c.", "The remaining notes are on the crystal's structure and ground state.", "Another structure of this formula, one from Alexandria in space group P-3m1, lies 34 meV per atom below the crystal."]}, "run_times": {"this_property": ["r²SCAN single point with independent-particle optics (6 atoms, 1,536 k-points, 49 empty bands, spin-polarised): 9.4 min on 16 vCPUs (AMD EPYC)."]}}